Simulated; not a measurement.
{"formula": "Sr2MnGaO5", "space_group": "Fmmm", "property": "Bader charges", "method": {"name": "r²SCAN+U (U = 1.7 eV on Mn), with Bader's analysis of the density", "program": "our DFT code", "known_error": "In our tests on over 100 crystals, our DFT code's and VASP's mean charges of an element differed by 0.01 e in the median, and by about 0.3 e at most, in perchlorates, where our DFT code's match a calculation with all the electrons."}, "notes": ["Sites are numbered by element in the order of the structure's list, and are given only where an element's atoms differ by 0.05 e or more.", "A Bader charge is not an oxidation state: in a salt it's usually smaller, and in an alloy it also counts how the atoms share the space.", "Our own script averages the atoms' charges, and gives any maximum of the density on a bond between two like atoms of a non-metal or metalloid to those atoms.", "The remaining notes are on the crystal's structure and ground state.", "The crystal lies 21 meV per atom above another structure of this formula, a measured one (COD 1525541) in space group Ima2.", "In our tests on oxides, the gap in r²SCAN with a U missed measured ones by 0.5 eV on average, and was about as often too wide as too narrow.", "r²SCAN+U can choose the wrong magnetic order, or give one to a crystal that really has none."], "structure": {"cell": {"a": 7.605, "b": 7.694, "c": 16.49}, "sites": [["Sr", "16m", 0, 0.2384, 0.1385], ["Mn", "8d", 0.25, 0, 0.25], ["Ga", "8g", 0.3174, 0, 0], ["O", "8f", 0.25, 0.25, 0.25], ["O", "8h", 0, 0.3276, 0], ["O", "8i", 0, 0, 0.2547], ["O", "16n", 0.2301, 0, 0.1037]], "relaxed_in": "r²SCAN+U (U = 1.7 eV on Mn)", "starting_structure": "a calculated one from the Materials Project"}, "values": {"mean_charges_e": {"Sr": 1.61, "Mn": 1.81, "Ga": 1.83, "O": -1.37}, "charges_of_unlike_sites_e": {"O1": -1.32, "O2": -1.4, "O3": -1.31, "O4": -1.41}, "mean_basin_volumes_Å3": {"Sr": 15.7, "Mn": 8.1, "Ga": 9.9, "O": 14.2}}, "ground_state": {"method": "r²SCAN+U", "program": "our DFT code", "energy_above_hull_meV_per_atom": 21, "magnetic_order": "antiferromagnetic"}, "notes_on_the_results": {"notes": ["The remaining notes are on the crystal's structure and ground state.", "The crystal's relaxation began in space group C2/m with 18 atoms in the primitive cell, and ended within 0.03 Å of the higher symmetry of space group Fmmm."]}, "run_times": {"this_property": ["Our DFT code, r²SCAN+U single point with Bader charges (18 atoms, 147 k-points, spin-polarised): 36 s on 16 vCPUs (AMD EPYC)."]}}